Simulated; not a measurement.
{"formula": "W3Ni2N", "space_group": "P4_132", "property": "optical response and colour of a metal", "method": {"name": "r²SCAN", "program": "dft", "known_error": "In our tests on 21 metals, its reflectance near 633 nm missed the measured one by 4 percentage points in the median, but by 19 to 28 in copper, TiN and AuAl₂, and in an earlier test by 38 in VN."}, "notes": ["The spectrum is that of independent particles, without local fields or spin–orbit coupling. The free electrons' damping isn't calculated, but taken as 0.1 eV. The transitions between bands are smeared by 0.1 eV, and their lifetimes, which would smooth peaks and dips, are left out.", "A reflectance is a flat surface's at normal incidence, and the colour is that of its mirror reflection in daylight. They and ε are means over polarisations. The film is free-standing and has that mean ε, and the sunlight is AM1.5G. The sphere is far smaller than the wavelength, and a value for a range is a mean over photon energy.", "The lowest plasmon is taken as the first energy at which ε₁ rises through zero with an ε₂ under 2, or under 5 if that zero is sharp."], "structure": {"cell": {"a": 6.625}, "sites": [["W", "12d", 0.125, 0.1998, 0.4498], ["Ni", "8c", 0.0659, 0.0659, 0.0659], ["N", "4a", 0.375, 0.375, 0.375]], "relaxed_in": "r²SCAN", "starting_structure": "a calculated one from the Materials Project"}, "values": {"unscreened_plasma_energy_of_free_electrons_eV": 1.57, "lowest_plasmon_eV": null, "interband_onset_eV": null, "reflectance_percent": {"450 nm": 56, "550 nm": 59, "633 nm": 58, "650 nm": 58}, "permittivity_at_633_nm": {"ε1": 8.3, "ε2": 33}, "interband_ε2": {"0.5 eV": 92, "0.75 eV": 54, "1 eV": 50, "1.25 eV": 42, "1.5 eV": 39, "2 eV": 34, "3 eV": 22, "5 eV": 11}, "colour_CIELAB": {"L*": 81, "a*": -1, "b*": 2, "C*": 2}, "sunlight_absorbed_by_an_opaque_piece_percent": 39, "daylight_through_a_10_nm_film_percent": 14, "absorption_of_a_small_sphere_in_water_um2_per_um3": {"400 to 700 nm": 9.7, "700 to 1350 nm": 3.3}, "mean_interband_ε2_from_800_to_2500_nm": 51}, "ground_state": {"method": "r²SCAN", "program": "dft", "energy_above_hull_meV_per_atom": 0, "magnetic_order": "none"}, "notes_on_the_results": {"notes": ["The mean ε₁ first rises through zero at 2.49 eV, but with an ε₂ of 26 that is too damped to count as a plasmon. The mean ε has no plasmon up to 24 eV.", "The mean ε₂ of the transitions between bands is already over 1 at 0.3 eV, the lowest energy that is looked at, so no onset is given.", "The absorption of a small sphere of it in water has no strong, clear peak between 0.5 and 5 eV, but rises to 49 μm² per μm³ by 5 eV. The sphere's plasmon needs ε₁ near −3.5 and a small ε₂."]}, "run_times": {"this_property": ["r²SCAN single point with independent-particle optics (24 atoms, 256 k-points, 193 empty bands): 16 min on 16 vCPUs (AMD EPYC)."]}}